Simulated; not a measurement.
{"formula": "TiMnP", "space_group": "Pnma", "property": "orbital make-up of the electronic states", "method": {"name": "r²SCAN, with Löwdin's projections of the states", "program": "our DFT code", "known_error": "In our tests on 61 crystals, our DFT code and VASP agreed within 0.05 eV on a centre and 1 point on a share nine times in ten, but another choice of orbitals often changes a share by 10 to 60% of itself, and typically moves a centre by 0.1 eV, or by 0.3 for an early metal's d and 0.7 for a metal's p."}, "notes": ["Our DFT code projects the states on free atoms' orbitals, made orthogonal by Löwdin's method, and our own script averages over energy, so counts and shares are approximate.", "A shell's centre is the mean energy of the middle 80% of its filled states, over all its element's atoms, and its marks are the means around their 10% and 90% points. Its count includes its share of the bonds, so a formally empty shell has one too.", "Energies are from the Fermi level, and states are counted down to −12 eV, or −17 for Ti 3d and P 3p. A shell may have gaps between its marks, so its centre is a mean and needn't be a level. Weight in a distant band can pull a mark far out, and the centre too.", "Densities of states are of both spins, and are converged to about 5%, except beside narrow peaks and in dips. Those at the Fermi level are averaged over about 0.1 eV, so beside a steep edge they take in its tail.", "The rest of the states lies in shells that aren't named, such as most elements' outer s, or in no orbital, as between the atoms. Most metals' empty p shells aren't projected on, so their neighbours' counts and shares take in part of that weight.", "The remaining notes are on the crystal's structure and ground state.", "r²SCAN can give a metal moments that are too large, or that the real one lacks, and can choose the wrong order."], "values": {"filled_shells": {"Ti 3d": {"electrons_per_atom": 3.1, "centre_eV": -2.35, "lower_mark_eV": -6.4, "upper_mark_eV": -0.5}, "Mn 3d": {"electrons_per_atom": 5.9, "centre_eV": -2.34, "lower_mark_eV": -5.0, "upper_mark_eV": -0.7}, "P 3p": {"electrons_per_atom": 3.9, "centre_eV": -5.02, "lower_mark_eV": -6.7, "upper_mark_eV": -2.7}}, "states_at_the_fermi_level_per_eV_per_atom": 0.21, "mean_states_per_eV_per_atom_in_ranges_from_the_fermi_level": {"−1.5 to 0 eV": 0.72, "−0.3 to 0 eV": 0.34, "0 to 0.3 eV": 0.26, "0 to 1.5 eV": 0.71}, "shares_at_the_fermi_level_percent": {"Ti 3d": 47, "Mn 3d": 42, "P 3p": 4, "the rest": 7}, "states_at_the_fermi_level_per_eV_per_atom_of_its_element": {"Ti 3d": 0.3, "Mn 3d": 0.27, "P 3p": 0.026}}, "structure": {"cell": {"a": 6.152, "b": 3.461, "c": 7.282}, "sites": [["Ti", "4c", 0.0373, 0.25, 0.1734], ["Mn", "4c", 0.1376, 0.25, 0.561], ["P", "4c", 0.2576, 0.25, 0.8679]], "relaxed_in": "r²SCAN", "starting_structure": "a calculated one from the Open Quantum Materials Database"}, "ground_state": {"method": "r²SCAN", "program": "our DFT code", "energy_above_hull_meV_per_atom": 0, "magnetic_order": "ferromagnetic"}, "notes_on_the_results": {"notes": ["Within 1.5 eV of the Fermi level the density of states, per eV and atom and averaged over about 0.1 eV, is highest (1.04) at −0.75 eV. Within 1.5 eV of the Fermi level it is lowest (0.20) at +0.05 eV."]}, "run_times": {"this_property": ["Our DFT code, r²SCAN single point with density of states (12 atoms, 300 k-points, 1,881-point k-mesh for the density of states, spin-polarised): 49 s on 16 vCPUs (AMD EPYC)."]}}